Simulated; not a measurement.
{"formula": "Y2Ta4Co3C3", "space_group": "C2/c", "property": "relaxed structure and formation energy", "method": {"name": "r²SCAN", "program": "dft", "known_error": "On magnetic metals in our tests, it missed measured formation enthalpies by 0.08 eV per atom and volumes by 2% on average. Its competing phases and elements may have used any of our builds. Put on one zero, their energies agreed within 0.13 meV per atom in nine of ten, but about one magnetic run in fifty ended in another state."}, "notes": ["A learned potential took the relaxation's first steps, and DFT finished it. No distortion of lower symmetry was looked for, except any that an order of spins or orbitals brings, so the crystal may be unstable against one.", "The values with spin–orbit coupling rest on a further run, with no atom moved and the spins started along c. All the others leave it out.", "The hull is built from a list of measured and predicted phases of these elements, in the same method. Most of those were relaxed by a learned potential and then loosely by DFT, which in a few left the potential's cell as it was.", "In our tests the cohesive energies of 22 transition metals missed by 0.4 eV per atom on average, and a compound carries its elements' errors in proportion.", "The states at the Fermi level are averaged over about 0.1 eV.", "A label such as Ta1 counts that element's sites, in the structure's order.", "Our list of phases has no other structure of this formula, so none was compared.", "r²SCAN puts the magnetic metals Cr, Fe and Co too low in energy beside many of their compounds, so one that has been made can seem unstable, most of all where that element is among its competing phases. In our tests, the formation energies of CoSb, Co₂P, Zr₂Co, HfCo₂, FeGe, FeSi and Cr₃Si lay about 0.1 to 0.2 eV per atom above measured ones, but those of Pt's alloys with Cr or Fe (CrPt₃, FePt, FePt₃ and Fe₃Pt) lay about as far below.", "r²SCAN can give a metal moments that are too large, or that the real one lacks, and can choose the wrong order."], "caution": "Some of these results are doubtful; see the notes after them.", "structure": {"cell": {"a": 9.535, "b": 5.537, "c": 13.592, "beta": 104.05}, "sites": [["Y", "8f", 0.0387, 0.0826, 0.8743], ["Ta", "8f", 0.1133, 0.4079, 0.0888], ["Ta", "8f", 0.2246, 0.4193, 0.4108], ["Co", "4e", 0, 0.4193, 0.25], ["Co", "8f", 0.2481, 0.1627, 0.2504], ["C", "4c", 0.25, 0.25, 0], ["C", "8f", 0.0872, 0.262, 0.4997]], "relaxed_in": "r²SCAN", "before_relaxation": {"source": "a calculated one from the Open Quantum Materials Database", "space_group": "C2/c", "cell": {"a": 9.525, "b": 5.506, "c": 13.55, "beta": 104.04}, "sites": [["Y", "8f", 0.0386, 0.0832, 0.8733], ["Ta", "8f", 0.1136, 0.4079, 0.0908], ["Ta", "8f", 0.2236, 0.4193, 0.4091], ["Co", "4e", 0, 0.4201, 0.25], ["Co", "8f", 0.248, 0.1624, 0.2505], ["C", "4c", 0.25, 0.25, 0], ["C", "8f", 0.0867, 0.2599, 0.4998]]}}, "values": {"formation_energy_eV_per_atom": -0.429, "energy_above_hull_meV_per_atom": 57, "cohesive_energy_eV_per_atom": 6.85, "band_gap_eV": 0.0, "states_at_fermi_level_per_eV_per_atom": 0.42, "unenhanced_sommerfeld_coefficient_mJ_per_K2_per_mol_of_atoms": 0.98, "density_g_per_cm3": 10.63, "volume_Å3_per_atom": 14.5, "magnetic_order": "ferrimagnetic", "kind_of_order_is_decided_in_this_method": true, "net_moment_μB_per_formula_unit": 1.32, "formation_energy_with_spin_orbit_eV_per_atom": -0.432, "band_gap_with_spin_orbit_eV": 0.0, "states_at_fermi_level_with_spin_orbit_per_eV_per_atom": 0.42, "dimensions_of_bonding": 3, "is_polar": false, "nearest_neighbours_Å": {"Ta–C": 2.15, "Y–C": 2.48, "Ta–Co": 2.64}, "neighbours": {"Y": "3 C (1 at 2.48 and 2 at 2.52 Å), 8 Ta at 3.15 to 3.35 Å, 6 Co at 3.15 to 3.27 Å and 1 Y at 3.28 Å", "Ta1 and Ta2": "3 C at 2.15 to 2.18 Å, 3 Co at 2.64 to 2.67 Å, 5 Ta at 3.00 to 3.23 Å and 4 Y at 3.15 to 3.35 Å", "Co1 and Co2": "4 Ta at 2.64 to 2.67 Å, 4 Co at 2.76 to 2.77 Å and 4 Y at 3.15 to 3.27 Å", "C1 and C2": "4 Ta at 2.15 to 2.18 Å and 2 Y at 2.48 to 2.52 Å [CTa₄Y₂ octahedron, angles 84 to 97°]"}, "lowest_mixture_of_other_formulas": [{"formula": "Y3Co8", "space_group": "Im-3m", "share_of_atoms": 0.344, "formation_energy_eV_per_atom": -0.14, "structure_is_by_analogy": true}, {"formula": "Ta2C", "space_group": "P-3m1", "share_of_atoms": 0.325, "formation_energy_eV_per_atom": -0.698, "structure_is_from": "the Materials Project"}, {"formula": "YTa4C4", "space_group": "I4/m", "share_of_atoms": 0.206, "formation_energy_eV_per_atom": -0.682, "structure_is_by_analogy": true}, {"formula": "Y2TaC2", "space_group": "C2/c", "share_of_atoms": 0.125, "formation_energy_eV_per_atom": -0.568, "structure_is_by_analogy": true}], "energy_above_that_mixture_meV_per_atom": 57}, "notes_on_the_results": {"notes": ["Through its 3 C, Y shares edges with 1 Y and 2 Ta, and corners with 1 Y (Y–C–Y 180°) and 8 Ta. Through its 3 C, each Ta shares edges with 1 Y and 2 Ta, and corners with 4 Y and 5 Ta (Ta–C–Ta 92 to 180°). That count leaves out Co.", "The formation energy is relative to hcp Y (ferromagnetic in r²SCAN, unlike the real metal; the moments lower that metal by about 40 meV per Y atom), bcc Ta, ferromagnetic fcc Co (lower in r²SCAN than its usual form) and graphite.", "In its magnetic order, a distortion shifts atoms by up to 0.01 Å, which is averaged out in the structure that is given."]}, "run_times": {"relaxation_and_ground_state": ["The learned potential PET-OMat, first guess at the structure, which DFT may not use (24 atoms): 10 s on 4 vCPUs (AMD EPYC).", "r²SCAN single point, 28 runs: from 11 s (24 atoms, 144 k-points, light settings) to 1.9 min (24 atoms, 270 k-points, spin-polarised) on 16 vCPUs, summing to 20 min.", "r²SCAN relaxation, 6 runs (24 atoms, 120 k-points): from 21 s (6 steps) to 1.8 min (spin-polarised, 5 steps) on 16 vCPUs (AMD EPYC), summing to 5.8 min.", "r²SCAN single point with band energies (24 atoms, 300 k-points, bands at 215 k-points, spin-polarised): 2.3 min on 16 vCPUs (AMD EPYC).", "r²SCAN single point with density of states (24 atoms, 54 k-points, 432-point k-mesh for the density of states, spin-polarised): 51 s on 16 vCPUs (AMD EPYC).", "r²SCAN+SOC single point with density of states (24 atoms, 54 k-points, 432-point k-mesh for the density of states): 2.5 min on 16 vCPUs (AMD EPYC).", "Together these used 8.5 vCPU-hours."]}}